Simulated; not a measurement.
{"formula": "CrV2Te4", "space_group": "Cm", "property": "electric field gradients and quadrupole couplings", "method": {"name": "r²SCAN", "program": "dft", "known_error": "In our tests on 74 crystals, none a known magnet or with a U, 83 quadrupole couplings lay typically 10% from the measured ones, but small ones can be far off, and in four salts with nearly degenerate d orbitals Fe's Mössbauer splittings were mostly 1.6 to 3 times too large."}, "notes": ["The gradients are for atoms at rest. Vzz is the tensor's principal value of largest size. A coupling is the size of eQVzz/h, for the isotope's tabulated quadrupole moment Q (Stone, IAEA, INDC(NDS)-0833, 2021). A site's number counts its element's sites in the structure's order.", "Spin–orbit coupling is left out, which can move the gradients at and beside Te. In our tests it moved some heavy elements' by next to nothing, and Bi's in Bi₂Se₃ by over half.", "At Cr, Te1, Te2, Te3 and Te4, a coarser mesh of k-points may change the gradient by up to a quarter, or by 0.04 × 10²¹ V/m² where it is small.", "The gradients are those of the magnetic state, whose order, uneven filling of the orbitals or slight distortion can give a site a gradient or an asymmetry that the structure's symmetry forbids. Where it makes a site's atoms differ, the largest is given. An NQR line leaves out the hyperfine field of that order, which would split it.", "The remaining notes are on the crystal's structure and ground state.", "r²SCAN can give a metal moments that are too large, or that the real one lacks, and can choose the wrong order."], "caution": "Some of these results are doubtful; see the notes after them.", "values": {"sites": {"Cr": {"Vzz_1e21_V_per_m2": -0.9, "asymmetry": 0.13, "isotope": "53Cr", "quadrupole_coupling_size_MHz": 3.28, "highest_NQR_line_MHz": 1.64}, "V1": {"Vzz_1e21_V_per_m2": 1.67, "asymmetry": 0.7, "Vzz_axis": "at 68° to its shortest bond (to Te)", "isotope": "51V", "quadrupole_coupling_size_MHz": 2.11, "highest_NQR_line_MHz": 0.428}, "V2": {"Vzz_1e21_V_per_m2": 2.18, "asymmetry": 0.36, "Vzz_axis": "at 59° to its shortest bond (to Te)", "isotope": "51V", "quadrupole_coupling_size_MHz": 2.75, "highest_NQR_line_MHz": 0.58}, "Te1": {"Vzz_1e21_V_per_m2": 13.0, "asymmetry": 0.84}, "Te2": {"Vzz_1e21_V_per_m2": -9.61, "asymmetry": 0.44}, "Te3": {"Vzz_1e21_V_per_m2": -7.91, "asymmetry": 0.23}, "Te4": {"Vzz_1e21_V_per_m2": -6.58, "asymmetry": 0.45}}}, "structure": {"cell": {"a": 14.066, "b": 4.03, "c": 7.01, "beta": 119.05}, "sites": [["Cr", "2a", 0, 0, 0], ["V", "2a", 0.2626, 0, 0.276], ["V", "2a", 0.5161, 0, 0.5499], ["Te", "2a", 0.1366, 0, 0.8258], ["Te", "2a", 0.3785, 0, 0.7313], ["Te", "2a", 0.629, 0, 0.3071], ["Te", "2a", 0.8908, 0, 0.2449]], "relaxed_in": "r²SCAN", "starting_structure": "a calculated one from the Materials Project"}, "ground_state": {"method": "r²SCAN", "program": "dft", "energy_above_hull_meV_per_atom": 2, "magnetic_order": "ferromagnetic"}, "notes_on_the_results": {"notes": ["By Löwdin's projections, V1's d orbitals hold 3.85 electrons, and dxy + dx²−y² − (dxz + dyz)/2 − dz² is +0.13, with z along the axis of Vzz; V2's d orbitals hold 3.83 electrons, and dxy + dx²−y² − (dxz + dyz)/2 − dz² is +0.19, with z along the axis of Vzz. These counts move charge from anions to cations, so they compare only between sites with like neighbours, and to about 0.03 electron. A positive imbalance makes Vzz more positive, but uneven p orbitals, which aren't counted, often outweigh it.", "Where the asymmetry is near 1, Vzz's sign and axis say little."]}, "run_times": {"this_property": ["r²SCAN single point with electric field gradients, 2 runs (7 atoms, spin-polarised): 2.0 min (1,080 k-points) and 3.4 min (2,304 k-points) on 16 vCPUs (AMD EPYC).", "r²SCAN single point (7 atoms, 576 k-points, spin-polarised): 71 s on 16 vCPUs (AMD EPYC).", "Together these used 1.8 vCPU-hours."]}}